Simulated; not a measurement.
{"formula": "LiV3O8", "space_group": "P2_1/m", "property": "relaxed structure and ground state", "method": {"name": "r²SCAN+D3", "program": "dft", "in_general": "The crystal is relaxed with density functional theory in a plane-wave PAW code, using r²SCAN+D3, with spin. That is r²SCAN, a meta-GGA functional, with the D3(BJ) correction for dispersion forces. DFT starts from a learned potential's guess (PET-MAD or PET-OMat) where that lies near the starting structure, and from the starting structure too where the guess goes far. A few collinear magnetic orders are tried wherever a moment survives, and the relaxation keeps the starting symmetry unless such an order lowers it. All this is at 0 K, for perfectly ordered crystals, without zero-point energy, spin–orbit coupling or a Hubbard U. D3 adds an attraction between pairs of atoms, whose strength goes by their elements and their numbers of neighbours. It is used with Becke–Johnson damping and without its three-body term. D4 has one, but its pair terms differ too, since they depend on charges and have other fitted numbers. In the binding between layers, chains or molecules, that difference outweighed the triples in about half of 38 crystals that we compared. For some elements the pairs' strength can change abruptly with the number of neighbours, which put steps of up to 75 meV per atom in the energies of their measured crystals as we scaled the cells. Such steps turned up with Cr, Mn, Fe, Co, Ni, Ge, Mo, Tc, Ru, Pd, In, Sn, W, Re, Tl and Pb, though seldom with some of them."}, "structure": {"cell": {"a": 6.589, "b": 3.539, "c": 11.672, "beta": 104.4}, "sites": [["Li", "2e", 0.186, 0.25, 0.1809], ["V", "2e", 0.6985, 0.25, 0.0383], ["V", "2e", 0.7303, 0.25, 0.3065], ["V", "2e", 0.8651, 0.25, 0.5806], ["O", "2e", 0.0549, 0.25, 0.4289], ["O", "2e", 0.1799, 0.25, 0.676], ["O", "2e", 0.3917, 0.25, 0.9582], ["O", "2e", 0.5032, 0.25, 0.2175], ["O", "2e", 0.6639, 0.25, 0.4496], ["O", "2e", 0.7558, 0.25, 0.6882], ["O", "2e", 0.8258, 0.25, 0.9372], ["O", "2e", 0.8785, 0.25, 0.1734]], "relaxed_in": "r²SCAN+D3", "starting_structure": "a calculated one from the Materials Project", "before_relaxation": {"space_group": "P2_1/m", "cell": {"a": 6.658, "b": 3.557, "c": 11.718, "beta": 104.44}, "sites": [["Li", "2e", 0.1839, 0.25, 0.1822], ["V", "2e", 0.6966, 0.25, 0.0385], ["V", "2e", 0.7292, 0.25, 0.307], ["V", "2e", 0.8699, 0.25, 0.5809], ["O", "2e", 0.0508, 0.25, 0.4286], ["O", "2e", 0.1827, 0.25, 0.6751], ["O", "2e", 0.3929, 0.25, 0.9582], ["O", "2e", 0.5001, 0.25, 0.2186], ["O", "2e", 0.6666, 0.25, 0.4515], ["O", "2e", 0.764, 0.25, 0.691], ["O", "2e", 0.8253, 0.25, 0.9375], ["O", "2e", 0.8752, 0.25, 0.1745]]}}, "values": {"volume_Å3_per_atom": 10.98, "density_g_per_cm3": 3.62, "formation_energy_eV_per_atom": -2.5, "band_gap_eV": 1.91, "least_direct_gap_eV": 2.25, "magnetic_order": "none"}, "notes_on_the_results": {"notes": ["Relaxed LiV₃O₈: space group P2_1/m, 24 atoms in the primitive cell, 10.98 Å³ per atom, 3.62 g/cm³", "Neighbours: Li has 6 O at 2.01 to 2.31 Å [LiO₆ octahedron, uneven bonds, angles 77 to 105°]. V1 has 5 O at 1.61 to 2.01 Å [distorted VO₅ square pyramid]. V2 has 6 O (1 at 1.60 and 5 at 1.83 to 2.26 Å) [VO₆ octahedron, uneven bonds, angles 73 to 107°]. V3 has 6 O (4 at 1.60 to 1.86, 1 at 2.10 and 1 at 2.41 Å) [VO₆ octahedron, uneven bonds, angles 75 to 107°]. O1 has 4 V (2 at 1.86, 1 at 2.26 and 1 at 2.41 Å, the nearest two 145° apart). O2 has 3 V (2 at 1.86 and 1 at 2.10 Å, the nearest two 144° apart). O3 has 3 V (2 at 1.87 and 1 at 2.01 Å). O4 has 1 V at 1.60 Å and 1 Li at 2.03 Å. O5 has 2 V at 1.76 and 1.83 Å (120° apart). O6 and O7 have 1 V at 1.60 to 1.61 Å and 2 Li at 2.23 to 2.31 Å. O8 has 2 V at 1.72 and 2.03 Å and 1 Li at 2.01 Å. The shortest V–V distance is 3.09 Å, Li–V 3.23 Å and Li–Li 3.54 Å.", "Formation energy: −2.500 eV per atom, from bcc Li (space group Im-3m), bcc V (space group Im-3m) and O₂ molecules.", "Magnetism: no moments survive from a start with parallel spins.", "Band gap (r²SCAN+D3): 1.91 eV, indirect, from a point near k = (0.49, 0.45, −0.47) to the zone-boundary point k = (0.5, 0, 0). The least direct gap is 2.25 eV, at a point near k = (0.33, 0, −0.22). Here k is in the reciprocal axes of the conventional cell."]}, "run_times": {"this_calculation": ["The learned potential PET-OMat, first guess at the structure, which DFT may not use (24 atoms): 15 s on 4 vCPUs (AMD EPYC).", "r²SCAN+D3 single point, 2 runs (24 atoms): 9 s (144 k-points) and 12 s (40 k-points, spin-polarised) on 16 vCPUs.", "r²SCAN+D3 relaxation (24 atoms, 40 k-points, 10 steps): 16 s on 16 vCPUs (Intel Xeon).", "r²SCAN+D3 single point with band energies, 2 runs (24 atoms, 40 k-points): 7 s (bands at 42 k-points) and 52 s (bands at 100 k-points) on 16 vCPUs (Intel Xeon).", "s-dftd3, D3 dispersion energies at several volumes (24 atoms): 2 s on 4 vCPUs (AMD EPYC).", "Together these used 27 vCPU-minutes."]}}